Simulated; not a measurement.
{"formula": "K3AcBr6", "space_group": "P2_1/c", "property": "orbital make-up of the electronic states", "method": {"name": "r²SCAN+rVV10, with Löwdin's projections of the states", "program": "our DFT code", "known_error": "In our tests on 61 crystals, our DFT code and VASP agreed within 0.05 eV on a centre and 1 point on a share nine times in ten, but another choice of orbitals often changes a share by 10 to 60% of itself, and typically moves a centre by 0.1 eV, or by 0.3 for an early metal's d and 0.7 for a metal's p."}, "notes": ["Our DFT code projects the states on free atoms' orbitals, made orthogonal by Löwdin's method, and our own script averages over energy, so counts and shares are approximate.", "A shell's centre is the mean energy of the middle 80% of its filled states, over all its element's atoms, and its marks are the means around their 10% and 90% points. Its count includes its share of the bonds, so a formally empty shell has one too.", "Energies are from the valence-band top, and states are counted down to −12 eV, or −17 for K 3p, Ac 6d and Br 4p. A shell may have gaps between its marks, so its centre is a mean and needn't be a level. Weight in a distant band can pull a mark far out, and the centre too.", "The shares of the highest filled and the lowest empty state are means over any states that are degenerate with them. Those within 0.3 eV can differ, since a flatter band nearby can outweigh that state.", "The d shell of Ac is wide enough to take in part of the neighbours' states, so its weight in the filled states can be too high.", "The f shell of Ac is empty in the free atom, so its count is mixed in from other states, and its weight in the filled states depends much on the projection.", "These states are calculated without spin–orbit coupling, which would split Br 4p.", "The remaining notes are on the crystal's structure and ground state.", "The gap of a halide in r²SCAN+rVV10 is typically 25 to 35% too narrow, by our tests.", "With spin–orbit coupling a gap in r²SCAN+rVV10 is usually too narrow, so it needn't be nearer the real one than the gap without."], "caution": "Some of these results are doubtful; see the notes after them.", "structure": {"cell": {"a": 7.765, "b": 8.543, "c": 13.289, "beta": 121.95}, "sites": [["K", "2a", 0, 0, 0], ["K", "4e", 0.2003, 0.0923, 0.7388], ["Ac", "2d", 0.5, 0, 0.5], ["Br", "4e", 0.119, 0.1764, 0.4369], ["Br", "4e", 0.2499, 0.702, 0.4157], ["Br", "4e", 0.4106, 0.0696, 0.2533]], "relaxed_in": "r²SCAN+rVV10", "starting_structure": "a calculated one from the Alexandria database"}, "values": {"filled_shells": {"K 3p": {"electrons_per_atom": 6.0, "centre_eV": -11.56, "lower_mark_eV": -11.8, "upper_mark_eV": -11.3}, "Ac 6d": {"electrons_per_atom": 1.7, "centre_eV": null, "lower_mark_eV": null, "upper_mark_eV": -0.7}, "Ac 5f": {"electrons_per_atom": 0.4, "centre_eV": -0.53, "lower_mark_eV": -1.1, "upper_mark_eV": -0.2}, "Br 4p": {"electrons_per_atom": 5.6, "centre_eV": -0.71, "lower_mark_eV": -1.5, "upper_mark_eV": -0.1}}, "shares_within_0.3_eV_of_the_valence_band_top_percent": {"Br 4p": 97, "Ac 5f": 1, "the rest": 1}, "shares_within_0.3_eV_of_the_conduction_band_bottom_percent": {"Ac 6d": 3, "Br 4p": 2, "the rest": 95}, "shares_of_the_highest_filled_state_percent": {"Br 4p": 95, "Ac 5f": 4, "the rest": 1}, "shares_of_the_lowest_empty_state_percent": {"the rest": 99}}, "ground_state": {"method": "r²SCAN+rVV10", "program": "our DFT code", "energy_above_hull_meV_per_atom": 58, "magnetic_order": "none"}, "notes_on_the_results": {"notes": ["Part of Ac 6d lies far down, among the s bands, which pull its lower mark down to −13.0 eV, and can pull its centre too, which comes out at −2.93 eV, so neither is given as a value.", "The highest energy at which K 3p holds most of the states is −11.30 eV, and the next band begins 9.55 eV above that.", "The rest of the states lies in shells that aren't named, such as most elements' outer s, or in no orbital, as between the atoms. At the conduction-band bottom it is so large that the named shells are a poor description. Most metals' empty p shells aren't projected on, so their neighbours' counts and shares take in part of that weight."]}, "run_times": {"this_property": ["Our DFT code, r²SCAN+rVV10 single point with density of states (20 atoms, 36 k-points, 245-point k-mesh for the density of states): 1.7 min on 16 vCPUs (Intel Xeon)."]}}